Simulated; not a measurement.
{"reaction": "Si(CH2SiMe3)(OMe)3 → Si(OMe)3 + CH2SiMe3", "what": "Loss of CH2SiMe3 from trimethoxy(trimethylsilylmethyl)silane as a radical, in the gas", "ligands": {"CH2SiMe3": "trimethylsilylmethyl", "OMe": "methoxo"}, "about": "Each species is calculated as one uncharged molecule in vacuum, in its lowest form found, whatever its form in a real solid, liquid or vapour. Molecules are chosen to fill series, and some have never been made.", "series": ["Loss of X from Si(OMe)3X as a radical, in the gas", "Loss of CH2SiMe3 from Si(CH2SiMe3)Z3 as a radical, in the gas"], "method": {"program": "The DFT code, in Gaussian basis sets, with all electrons and scalar relativity (X2C).", "structures": "Shapes, conformers and spins were searched with the learned potential OrbMol-v2. The lowest few of each spin were then relaxed in PBE0-D3(BJ), which also gave the harmonic vibrations. That used x2c-TZVPPall on C and H, and the energies' basis on other atoms.", "energies": "Single points on those structures, each with a search for lower electronic states, in x2c-TZVPPall (quadruple zeta from K on) with added diffuse functions, and with no counterpoise correction. Open shells are unrestricted, and so is a singlet where that lowers it. Each species has the spin that is lowest in ωB97M-V, which is the main method. ωB97M(2) is a double hybrid.", "CCSD(T)": "On restricted Hartree–Fock orbitals, in x2c-TZVPPall, plus MP2's change on going to x2c-QZVPPall with added diffuse functions. Hf to Hg instead have cc-pwCVTZ-PP and cc-pwCVQZ-PP, with core potentials. The valence is correlated, with any shells just under it, and the rest is frozen. It isn't extrapolated to a complete basis.", "thermal_terms": "An ideal gas at 1 bar, of rigid rotors with PBE0-D3(BJ)'s unscaled harmonic vibrations. The entropy of modes under about 100 cm⁻¹ is damped by Grimme's formula. Only one conformer counts, so entropies and free energies of floppy molecules are rough. All the methods share these terms, and the spin–orbit shift.", "charges_and_bond_orders": "Intrinsic charges and spin populations come from the DFT code's own form of intrinsic atomic orbitals, and bond orders are Wiberg–Mayer indices in similar orbitals.", "spin_orbit_coupling": "Only degenerate radicals' first-order lowering is counted, from their PBE0 orbitals, or for a free atom from the DFT code's built-in PBE atom."}, "check_against_measurements": "On 36 measured main-group bond enthalpies (nearly all to H, halogens or alkyls, and none of them to Ga or In), ωB97M-V is off by a mean of 10 kJ/mol (3.1%), and passes the marks that were set beforehand. Its changes between like molecules are 18% off, and 40 of the 40 clear ones have the right sign. The other methods' mean errors are PBE0-D3(BJ) 4.7% on 39, r²SCAN-D4 5.4% on 39, ωB97M(2) 3.3%, CCSD(T) 3.3% on 38. Cases that the two ωB97M functionals were probably fitted to don't count for those.", "check_of_the_search": "Of 139 random reactions that were searched again, with 2.5 times the effort and other random starts, 0 of 263 species and 2 of 32 saddles came out over 4 kJ/mol lower. The largest fall in a barrier was 41 kJ/mol (13%). The reaction enthalpies moved by a mean of 0.1 kJ/mol (0.04%). That leaves out 1 whose repeat hadn't ended.", "products_less_reactants": {"enthalpy_at_298_K_kJ_per_mol": {"ωB97M-V": 422.0, "PBE0-D3(BJ)": 397.5, "r²SCAN-D4": 378.8, "ωB97M(2)": 417.3, "CCSD(T)": 411.8}, "agreement": "The 5 values agree on its sign. They span 43 kJ/mol, or 10% of ωB97M-V's.", "its_parts_kJ_per_mol": {"ωB97M-V electronic energy": 434.5, "spin–orbit shift": 0.0, "PBE0-D3(BJ) zero-point energy": -15.8, "heating to 298 K": 3.2}, "PBE0-D3(BJ)_entropy_at_298_K_J_per_mol_K": 210, "ωB97M-V_Gibbs_energy_at_1_bar_kJ_per_mol": {"298 K": 359, "500 K": 315, "700 K": 272}, "D3(BJ)_dispersion's_part_of_PBE0's_value_kJ_per_mol": 22.9}, "the_broken_bond_in_PBE0-D3(BJ)": {"ligand": "CH2SiMe3", "distances_Å": {"Si–C": 1.842}, "bond_order": 0.83, "relaxed_force_constant_N_per_m": 306, "ligand's_intrinsic_charge_e": -0.3, "ligand's_Bader_charge_e": -0.69, "electronic_energy_to_part_the_unrelaxed_fragments_kJ_per_mol": 455, "their_relaxation_afterwards_kJ_per_mol": {"the rest": -4, "the ligand": -41}}, "ceilings_on_the_rate": {"method": "A rough ceiling, as no path was searched: the equilibrium constant, times the rate at which the two products would rejoin if every collision of hard spheres 5 Å across did so, and at most kT/h. A barrier to rejoining, a change of spin or the need to line up makes the real rate lower, perhaps by powers of ten. It's the forward rate alone, in the high-pressure limit, so a small molecule at a reactor's pressure can be far slower, and a surface far faster. The rates aren't checked against measurements, and an error of 10 kJ/mol changes one 8-fold at 300 °C. The methods share their entropies, whose error can be tenfold too, and isn't in the spread.", "200 °C": {"log10_of_the_rate_per_s": {"ωB97M-V": -25.7, "PBE0-D3(BJ)": -23.0, "r²SCAN-D4": -21.0, "ωB97M(2)": -25.2, "CCSD(T)": -24.6}, "spread_across_methods_in_powers_of_ten": 4.8, "in_ωB97M-V": {"set_by": "the products' parting", "ΔH_kJ_per_mol": 422, "log10_of_the_prefactor_of_exp(−ΔH/RT)_per_s": 20.8}}, "300 °C": {"log10_of_the_rate_per_s": {"ωB97M-V": -17.6, "PBE0-D3(BJ)": -15.4, "r²SCAN-D4": -13.7, "ωB97M(2)": -17.2, "CCSD(T)": -16.7}, "spread_across_methods_in_powers_of_ten": 3.9, "in_ωB97M-V": {"set_by": "the products' parting", "ΔH_kJ_per_mol": 421, "log10_of_the_prefactor_of_exp(−ΔH/RT)_per_s": 20.7}}, "400 °C": {"log10_of_the_rate_per_s": {"ωB97M-V": -11.9, "PBE0-D3(BJ)": -10.0, "r²SCAN-D4": -8.6, "ωB97M(2)": -11.5, "CCSD(T)": -11.1}, "spread_across_methods_in_powers_of_ten": 3.4, "in_ωB97M-V": {"set_by": "the products' parting", "ΔH_kJ_per_mol": 420, "log10_of_the_prefactor_of_exp(−ΔH/RT)_per_s": 20.7}}}, "species": [{"species": "Si(CH2SiMe3)(OMe)3", "name": "trimethoxy(trimethylsilylmethyl)silane", "formula": "C7H20O3Si2", "spin": "singlet", "starts_relaxed": {"by the learned potential": 40, "by DFT, until clearly higher": 2}, "in_PBE0-D3(BJ)": {"bonds_to_the_centre": [{"ligand": "CH2SiMe3", "count": 1, "distances_Å": {"Si–C": 1.842}, "bond_order": 0.83, "relaxed_force_constant_N_per_m": 306, "ligand's_intrinsic_charge_e": -0.3}, {"ligand": "OMe", "count": 2, "distances_Å": {"Si–O": 1.632}, "bond_order": 0.78, "relaxed_force_constant_N_per_m": 476, "ligand's_intrinsic_charge_e": -0.46}, {"ligand": "OMe", "count": 1, "distances_Å": {"Si–O": 1.643}, "bond_order": 0.75, "relaxed_force_constant_N_per_m": 449, "ligand's_intrinsic_charge_e": -0.47}], "angles_degrees": {"C–Si–O": [107, 112, 114], "O–Si–O": [105, 107, 111]}, "centre's_charge_e": {"intrinsic": 1.68, "Bader": 3.17}, "dipole_moment_D": 1.1, "highest_filled_level_eV": -7.81, "orbital_gap_eV": 7.55, "zero_point_energy_kJ_per_mol": 701.6, "entropy_at_298_K_J_per_mol_K": 605, "strongest_harmonic_infrared_bands_[cm⁻¹,km/mol]": [[797, 184], [865, 326], [1064, 188], [1147, 531], [1216, 284]], "atoms_Å": "Si 0.000 0.000 0.000; C 1.736 3.346 0.906; Si 1.727 1.800 1.965; C 0.286 1.861 3.156; C 3.334 1.700 2.928; C 1.607 0.281 0.857; H 1.870 4.236 1.524; H 0.793 3.448 0.366; H 2.548 3.325 0.174; H -0.658 1.973 2.621; H 0.392 2.703 3.845; H 0.222 0.945 3.746; H 3.357 0.811 3.562; H 3.460 2.574 3.572; H 4.195 1.654 2.256; H 1.821 -0.604 1.467; H 2.403 0.344 0.107; C -2.425 -0.714 0.887; O -1.057 -0.489 1.144; H -2.886 -1.086 1.803; H -2.568 -1.457 0.096; H -2.927 0.211 0.589; C -0.237 1.835 -1.967; O -0.627 1.330 -0.712; H -0.242 1.051 -2.729; H -0.942 2.614 -2.257; H 0.764 2.276 -1.924; C 0.672 -2.383 -1.046; O 0.122 -1.100 -1.215; H 1.726 -2.333 -0.750; H 0.607 -2.914 -1.996; H 0.129 -2.958 -0.289"}}, {"species": "Si(OMe)3", "name": "trimethoxosilicon", "formula": "C3H9O3Si", "spin": "doublet", "⟨S²⟩_in_ωB97M-V": 0.751, "starts_relaxed": {"by the learned potential": 32, "by DFT, until clearly higher": 2}, "in_PBE0-D3(BJ)": {"bonds_to_the_centre": [{"ligand": "OMe", "count": 3, "distances_Å": {"Si–O": 1.635}, "bond_order": 0.82, "relaxed_force_constant_N_per_m": 456, "ligand's_intrinsic_charge_e": -0.45}], "angles_degrees": {"O–Si–O": [108]}, "centre's_charge_e": {"intrinsic": 1.34, "Bader": 2.45}, "centre's_intrinsic_spin_population": 0.73, "dipole_moment_D": 0.55, "highest_filled_level_eV": -5.62, "orbital_gap_eV": 3.81, "zero_point_energy_kJ_per_mol": 335.6, "entropy_at_298_K_J_per_mol_K": 427, "strongest_harmonic_infrared_bands_[cm⁻¹,km/mol]": [[823, 181], [1141, 726], [1209, 246], [3029, 204], [3098, 80]], "atoms_Å": "Si 0.000 0.000 0.000; C 1.445 -1.307 1.879; O 1.193 -0.985 0.527; H 1.682 -0.411 2.458; H 2.299 -1.983 1.908; H 0.588 -1.808 2.337; C 0.248 -0.805 -2.572; O 0.193 0.224 -1.608; H 0.373 -0.341 -3.551; H 1.093 -1.473 -2.386; H -0.674 -1.394 -2.581; C -0.594 2.602 0.453; O 0.165 1.447 0.743; H -0.453 2.915 -0.584; H -1.661 2.433 0.629; H -0.255 3.400 1.113"}}, {"species": "CH2SiMe3", "name": "trimethylsilylmethyl radical", "formula": "C4H11Si", "smiles": "[CH2][Si](C)(C)C", "spin": "doublet", "⟨S²⟩_in_ωB97M-V": 0.753}], "run_times": ["search over shapes, conformers and spins, with the learned potential OrbMol-v2, 3 runs (16 to 32 atoms): 24 to 181 s each on 4 vCPUs (AMD EPYC).", "PBE0-D3(BJ) relaxations and vibrations, in the DFT code (32 atoms): 199 s on 16 vCPUs (AMD EPYC).", "single points in four functionals, with PBE0's charges and bond orders, in the DFT code (32 atoms): 138 s on 16 vCPUs (AMD EPYC).", "PBE0-D3(BJ) relaxations and vibrations, in the DFT code (16 atoms): 60 s on 8 vCPUs (AMD EPYC).", "single points in four functionals, with PBE0's charges and bond orders, in the DFT code (16 atoms): 38 s on 8 vCPUs (AMD EPYC).", "PBE0-D3(BJ) relaxations and vibrations, in the DFT code (16 atoms): 125 s on 4 vCPUs (AMD EPYC).", "single points in four functionals, with PBE0's charges and bond orders, in the DFT code (16 atoms): 114 s on 4 vCPUs (AMD EPYC).", "CCSD(T) in a triple-zeta basis, and MP2 in a quadruple-zeta one, in the DFT code (32 atoms): 45 s on one H200.", "CCSD(T) in a triple-zeta basis, and MP2 in a quadruple-zeta one, in the DFT code, 2 runs (16 atoms): 222 to 532 s each on 16 vCPUs (AMD EPYC).", "PBE0-D3(BJ) single points of the two unrelaxed fragments, in the DFT code (16 atoms): 11 s on 8 vCPUs (Intel Xeon)."]}